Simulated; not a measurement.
{"material": "monolayer PdS₂ on TiSe₂", "family": "contacts to monolayer semiconductors", "design": {"channel": "PdS2", "contact": "TiSe2", "face": null}, "system": "monolayer PdS₂ on TiSe₂", "channel": "PdS₂", "contact": "TiSe₂", "contact_structure": "1T", "contact_face": "(0001)", "method": "One unstrained sheet on a slab of the contact, relaxed in r²SCAN+rVV10 by our DFT code, with 0.1 eV of Gaussian smearing, from a structure that the learned potential PET-MAD had chosen and relaxed. The free sheet's HSE06 band edges, with spin–orbit shifts from r²SCAN in VASP, are placed by the electrostatic potential at the sheet's innermost atoms. The values are the cells' weighted mean.", "check_against_measurements": {"summary": "Against published spectra of 18 monolayers on clean conductors (such as those of Bruix et al.), hole barriers were 0.20 eV off (root mean square, and 0.64 at worst), and the change from one channel to another 0.13 eV off, while three monolayer transistors' electron barriers (Xing et al. and Liu et al.) were 0.16 to 0.63 eV under the calculated ones. The change from one contact to another is much less sure: in those spectra it was 0.23 eV off, no better than predicting no change (0.20), and in devices, mostly of thicker flakes that were calculated as one sheet, it was 0.34 eV off against 0.42, a gain that rests on one laboratory's series, with only 5 of 14 large calculated changes measured at half their size or more. One more measured contact gave no result, as its relaxation didn't settle. A later comparison, with one spectrum each of MoSSe, WSSe, PtTe₂, phosphorene, arsenene and PbI₂ (such as that of Sakano et al.), was worse: their hole barriers were 0.38 eV off (0.73 for phosphorene), and a change of channel 0.41 eV, against 0.73 for predicting none. Beyond those, only the dichalcogenides of Mo and W, PtSe₂, InSe and GaSe were compared. The other properties, the metallic compounds and most of the other contacts weren't.", "properties": {"electron barrier": {"bar": "missed, with an error of 0.23 eV in a change of contact in spectra, against 0.20 for predicting no change, though it met the bar in devices and, over all the spectra, for a change of channel", "least_change_taken_as_resolved": "0.45 eV"}, "hole barrier": {"bar": "missed, with an error of 0.23 eV in a change of contact in spectra, against 0.20 for predicting no change, though it met the bar in devices and, over all the spectra, for a change of channel", "least_change_taken_as_resolved": "0.45 eV"}}, "failed": {"a barrier's change between two contacts, against spectra": "an error in a change of 0.23 eV, against a bar of 0.40 and 0.20 for predicting no change, though it beat that against devices"}}, "limits": "This is an ideal, clean and static contact to an undoped sheet, unlike a metal that is evaporated straight onto one. The free sheet's edges are moved rigidly, which leaves out the contact's screening of the gap and the mixing of their states. Barriers read from transistors can be far lower. Only pure Fe, Co and Ni have spin, and no charge density wave is looked for, though a contact's free top layer can relax into one. The sheet can shift one thin slab's work function by up to about 0.3 eV.", "definitions": "The electron barrier is the sheet's conduction edge less the Fermi level, and the hole barrier the Fermi level less its valence edge. The spacing is between the two facing planes of atoms. The work of separation parts the two without letting either relax.", "free_sheet": {"structure": "pentagonal", "lattice_A": [5.407, 5.526], "ionisation_energy_eV": 6.224, "electron_affinity_eV": 3.987}, "values": {"electron_barrier_eV": 1.298, "hole_barrier_eV": 0.939, "work_function_of_slab_underside_eV": 5.458, "vacuum_level_change_on_adding_sheet_eV": -0.145, "rigid_work_of_separation_J_per_m2": 0.28, "spacing_between_outer_planes_A": 3.161}, "cells": [{"contact_thickness": "2 layers", "contact_strains": [0.0068, -0.0373], "area_A2": 179.28, "weight": 1, "values": {"electron_barrier_eV": 1.298, "hole_barrier_eV": 0.939, "work_function_of_slab_underside_eV": 5.458, "vacuum_level_change_on_adding_sheet_eV": -0.145, "rigid_work_of_separation_J_per_m2": 0.28, "spacing_between_outer_planes_A": 3.161}, "largest_force_eV_per_A": 0.037, "structure_from_learned_potential": {"cell_A": [[5.407, 11.052, 0.0], [-10.814, 11.052, 0.0], [0.0, 0.0, 27.984]], "symbols": ["S", "S", "Pd", "Pd", "S", "S", "S", "S", "Pd", "Pd", "S", "S", "S", "S", "Pd", "Pd", "S", "S", "S", "S", "Pd", "Pd", "S", "S", "S", "S", "Pd", "Pd", "S", "S", "S", "S", "Pd", "Pd", "S", "S", "Se", "Se", "Se", "Se", "Se", "Se", "Se", "Se", "Se", "Se", "Se", "Se", "Se", "Se", "Se", "Se", "Se", "Ti", "Ti", "Ti", "Ti", "Ti", "Ti", "Ti", "Ti", "Ti", "Ti", "Ti", "Ti", "Ti", "Ti", "Ti", "Ti", "Ti", "Se", "Se", "Se", "Se", "Se", "Se", "Se", "Se", "Se", "Se", "Se", "Se", "Se", "Se", "Se", "Se", "Se", "Se", "Se", "Se", "Se", "Se", "Se", "Se", "Se", "Se", "Se", "Se", "Se", "Se", "Se", "Se", "Se", "Se", "Ti", "Ti", "Ti", "Ti", "Ti", "Ti", "Ti", "Ti", "Ti", "Ti", "Ti", "Ti", "Ti", "Ti", "Ti", "Ti", "Ti", "Se", "Se", "Se", "Se", "Se", "Se", "Se", "Se", "Se", "Se", "Se", "Se", "Se", "Se", "Se", "Se", "Se"], "positions_A": [[-10.995, 24.655, 20.867], [-9.403, 27.415, 20.969], [-8.818, 25.268, 20.316], [-6.098, 28.026, 20.334], [-8.259, 28.614, 19.706], [-6.65, 25.871, 19.734], [-10.987, 30.182, 20.868], [-9.37, 32.96, 20.858], [-8.819, 30.784, 20.268], [-6.111, 33.542, 20.221], [-8.257, 34.129, 19.532], [-6.661, 31.369, 19.651], [-10.946, 35.712, 20.81], [-9.348, 38.463, 20.768], [-8.802, 36.307, 20.117], [-6.111, 39.074, 20.189], [-8.239, 39.689, 19.493], [-6.637, 36.91, 19.519], [-5.524, 19.116, 20.839], [-3.926, 21.875, 20.866], [-3.388, 19.735, 20.147], [-0.7, 22.505, 20.174], [-2.861, 23.117, 19.572], [-1.227, 20.342, 19.531], [-5.52, 24.645, 20.984], [-3.924, 27.426, 20.925], [-3.397, 25.267, 20.247], [-0.695, 28.029, 20.162], [-2.863, 28.646, 19.602], [-1.265, 25.87, 19.543], [-5.541, 30.189, 20.957], [-3.971, 32.946, 20.936], [-3.4, 30.799, 20.264], [-0.686, 33.555, 20.286], [-2.839, 34.174, 19.689], [-1.252, 31.415, 19.612], [-6.041, 7.264, 16.368], [-7.332, 10.527, 16.355], [-8.61, 13.783, 16.339], [-0.026, 0.127, 16.34], [-1.284, 3.367, 16.282], [-2.524, 6.62, 16.291], [-3.806, 9.865, 16.365], [-5.092, 13.125, 16.374], [-6.382, 16.386, 16.344], [0.932, 5.973, 16.303], [-0.299, 9.217, 16.282], [-1.569, 12.47, 16.331], [-2.865, 15.718, 16.361], [-4.156, 18.984, 16.364], [3.149, 8.573, 16.299], [1.898, 11.816, 16.274], [0.656, 15.066, 16.326], [-4.144, 7.877, 14.804], [-5.41, 11.12, 14.833], [-6.682, 14.367, 14.821], [-8.919, 11.774, 14.808], [0.635, 3.982, 14.761], [-0.634, 7.237, 14.731], [-1.914, 10.476, 14.793], [-3.186, 13.717, 14.817], [-4.457, 16.971, 14.823], [2.855, 6.572, 14.773], [1.59, 9.837, 14.718], [0.318, 13.087, 14.753], [-0.957, 16.322, 14.818], [-7.641, 8.517, 14.83], [-5.73, 20.223, 14.798], [3.816, 12.429, 14.753], [-2.867, 4.636, 14.749], [-5.728, 9.19, 13.272], [-6.983, 12.43, 13.271], [-8.244, 15.672, 13.234], [0.341, 2.022, 13.224], [-0.945, 5.276, 13.2], [-2.242, 8.544, 13.228], [-3.506, 11.788, 13.261], [-4.763, 15.034, 13.27], [-6.02, 18.28, 13.248], [1.289, 7.872, 13.193], [-0.014, 11.139, 13.209], [-1.284, 14.397, 13.246], [-2.54, 17.638, 13.272], [-9.206, 9.829, 13.261], [3.526, 10.475, 13.207], [2.23, 13.735, 13.204], [-4.467, 5.945, 13.24], [-6.043, 7.151, 10.093], [-7.315, 10.402, 10.093], [-8.588, 13.653, 10.093], [0.0, 0.0, 10.093], [-1.272, 3.251, 10.093], [-2.544, 6.501, 10.093], [-3.817, 9.752, 10.093], [-5.089, 13.002, 10.093], [-6.361, 16.253, 10.093], [0.954, 5.851, 10.093], [-0.318, 9.102, 10.093], [-1.59, 12.352, 10.093], [-2.862, 15.603, 10.093], [-4.135, 18.854, 10.093], [3.181, 8.452, 10.093], [1.908, 11.702, 10.093], [0.636, 14.953, 10.093], [-4.135, 7.802, 8.545], [-5.407, 11.052, 8.545], [-6.679, 14.303, 8.545], [-8.906, 11.702, 8.545], [0.636, 3.901, 8.545], [-0.636, 7.151, 8.545], [-1.908, 10.402, 8.545], [-3.181, 13.653, 8.545], [-4.453, 16.903, 8.545], [2.862, 6.501, 8.545], [1.59, 9.752, 8.545], [0.318, 13.002, 8.545], [-0.954, 16.253, 8.545], [-7.633, 8.452, 8.545], [-5.725, 20.154, 8.545], [3.817, 12.352, 8.545], [-2.862, 4.551, 8.545], [-5.725, 9.102, 7.0], [-6.997, 12.352, 7.0], [-8.27, 15.603, 7.0], [0.318, 1.95, 7.0], [-0.954, 5.201, 7.0], [-2.226, 8.452, 7.0], [-3.499, 11.702, 7.0], [-4.771, 14.953, 7.0], [-6.043, 18.204, 7.0], [1.272, 7.802, 7.0], [0.0, 11.052, 7.0], [-1.272, 14.303, 7.0], [-2.544, 17.553, 7.0], [-9.224, 9.752, 7.0], [3.499, 10.402, 7.0], [2.226, 13.653, 7.0], [-4.453, 5.851, 7.0]]}, "structure_after_dft": {"cell_A": [[5.407, 11.052, 0.0], [-10.814, 11.052, 0.0], [0.0, 0.0, 27.984]], "symbols": ["S", "S", "Pd", "Pd", "S", "S", "S", "S", "Pd", "Pd", "S", "S", "S", "S", "Pd", "Pd", "S", "S", "S", "S", "Pd", "Pd", "S", "S", "S", "S", "Pd", "Pd", "S", "S", "S", "S", "Pd", "Pd", "S", "S", "Se", "Se", "Se", "Se", "Se", "Se", "Se", "Se", "Se", "Se", "Se", "Se", "Se", "Se", "Se", "Se", "Se", "Ti", "Ti", "Ti", "Ti", "Ti", "Ti", "Ti", "Ti", "Ti", "Ti", "Ti", "Ti", "Ti", "Ti", "Ti", "Ti", "Ti", "Se", "Se", "Se", "Se", "Se", "Se", "Se", "Se", "Se", "Se", "Se", "Se", "Se", "Se", "Se", "Se", "Se", "Se", "Se", "Se", "Se", "Se", "Se", "Se", "Se", "Se", "Se", "Se", "Se", "Se", "Se", "Se", "Se", "Se", "Ti", "Ti", "Ti", "Ti", "Ti", "Ti", "Ti", "Ti", "Ti", "Ti", "Ti", "Ti", "Ti", "Ti", "Ti", "Ti", "Ti", "Se", "Se", "Se", "Se", "Se", "Se", "Se", "Se", "Se", "Se", "Se", "Se", "Se", "Se", "Se", "Se", "Se"], "positions_A": [[-11.002, 24.65, 20.741], [-9.418, 27.405, 20.879], [-8.823, 25.27, 20.219], [-6.093, 28.032, 20.236], [-8.258, 28.616, 19.63], [-6.657, 25.879, 19.654], [-10.996, 30.178, 20.773], [-9.378, 32.958, 20.762], [-8.83, 30.785, 20.181], [-6.113, 33.544, 20.095], [-8.266, 34.125, 19.419], [-6.682, 31.372, 19.543], [-10.943, 35.712, 20.701], [-9.347, 38.463, 20.636], [-8.808, 36.307, 19.994], [-6.108, 39.074, 20.074], [-8.229, 39.694, 19.364], [-6.643, 36.915, 19.392], [-5.515, 19.112, 20.718], [-3.918, 21.869, 20.756], [-3.386, 19.737, 20.023], [-0.696, 22.506, 20.062], [-2.857, 23.121, 19.46], [-1.22, 20.344, 19.417], [-5.506, 24.644, 20.889], [-3.918, 27.429, 20.809], [-3.395, 25.272, 20.134], [-0.686, 28.033, 20.031], [-2.858, 28.653, 19.478], [-1.264, 25.87, 19.426], [-5.534, 30.191, 20.835], [-3.979, 32.942, 20.812], [-3.399, 30.803, 20.138], [-0.674, 33.561, 20.189], [-2.824, 34.185, 19.592], [-1.249, 31.428, 19.505], [-6.051, 7.239, 16.383], [-7.354, 10.506, 16.353], [-8.626, 13.764, 16.329], [-0.036, 0.105, 16.331], [-1.291, 3.34, 16.274], [-2.527, 6.592, 16.291], [-3.812, 9.84, 16.382], [-5.109, 13.103, 16.386], [-6.399, 16.369, 16.332], [0.924, 5.949, 16.296], [-0.299, 9.188, 16.279], [-1.57, 12.447, 16.337], [-2.884, 15.694, 16.368], [-4.178, 18.964, 16.361], [3.137, 8.549, 16.286], [1.892, 11.787, 16.267], [0.656, 15.039, 16.333], [-4.139, 7.879, 14.813], [-5.412, 11.12, 14.844], [-6.688, 14.368, 14.808], [-8.926, 11.776, 14.791], [0.626, 3.985, 14.747], [-0.634, 7.243, 14.724], [-1.908, 10.48, 14.798], [-3.186, 13.717, 14.824], [-4.463, 16.973, 14.816], [2.848, 6.576, 14.75], [1.588, 9.842, 14.705], [0.323, 13.092, 14.753], [-0.957, 16.323, 14.83], [-7.644, 8.516, 14.831], [-5.737, 20.226, 14.779], [3.81, 12.435, 14.739], [-2.863, 4.642, 14.744], [-5.734, 9.168, 13.288], [-6.984, 12.405, 13.275], [-8.254, 15.649, 13.228], [0.331, 2.001, 13.217], [-0.957, 5.259, 13.196], [-2.256, 8.527, 13.236], [-3.516, 11.766, 13.278], [-4.767, 15.01, 13.276], [-6.027, 18.257, 13.241], [1.275, 7.853, 13.184], [-0.029, 11.123, 13.21], [-1.295, 14.378, 13.26], [-2.543, 17.614, 13.284], [-9.21, 9.805, 13.26], [3.516, 10.456, 13.2], [2.217, 13.719, 13.202], [-4.481, 5.926, 13.252], [-6.043, 7.151, 10.174], [-7.315, 10.402, 10.174], [-8.588, 13.653, 10.174], [0.0, 0.0, 10.174], [-1.272, 3.251, 10.174], [-2.544, 6.501, 10.174], [-3.817, 9.752, 10.174], [-5.089, 13.002, 10.174], [-6.361, 16.253, 10.174], [0.954, 5.851, 10.174], [-0.318, 9.102, 10.174], [-1.59, 12.352, 10.174], [-2.862, 15.603, 10.174], [-4.135, 18.854, 10.174], [3.181, 8.452, 10.174], [1.908, 11.702, 10.174], [0.636, 14.953, 10.174], [-4.135, 7.802, 8.632], [-5.407, 11.052, 8.632], [-6.679, 14.303, 8.632], [-8.906, 11.702, 8.632], [0.636, 3.901, 8.632], [-0.636, 7.151, 8.632], [-1.908, 10.402, 8.632], [-3.181, 13.653, 8.632], [-4.453, 16.903, 8.632], [2.862, 6.501, 8.632], [1.59, 9.752, 8.632], [0.318, 13.002, 8.632], [-0.954, 16.253, 8.632], [-7.633, 8.452, 8.632], [-5.725, 20.154, 8.632], [3.817, 12.352, 8.632], [-2.862, 4.551, 8.632], [-5.725, 9.102, 7.082], [-6.997, 12.352, 7.082], [-8.27, 15.603, 7.082], [0.318, 1.95, 7.082], [-0.954, 5.201, 7.082], [-2.226, 8.452, 7.082], [-3.499, 11.702, 7.082], [-4.771, 14.953, 7.082], [-6.043, 18.204, 7.082], [1.272, 7.802, 7.082], [0.0, 11.052, 7.082], [-1.272, 14.303, 7.082], [-2.544, 17.553, 7.082], [-9.224, 9.752, 7.082], [3.499, 10.402, 7.082], [2.226, 13.653, 7.082], [-4.453, 5.851, 7.082]]}}], "notes_on_the_results": {"notes": ["the contact's top layer has distorted, by up to 0.08 Å, as in a charge density wave that fits this cell or by the sheet's pull, while the slab's bottom was held flat, so the barriers and the step in the vacuum level include any change that this makes in the contact"]}, "run_times": ["starting structure from the learned potential PET-MAD (138 atoms): 49 s on 16 vCPUs (Intel Xeon).", "r²SCAN+rVV10 relaxation in our DFT code (138 atoms): 1,141 s on 60 vCPUs (AMD EPYC).", "r²SCAN+rVV10 single point in our DFT code (138 atoms): 168 s on 60 vCPUs (Intel Xeon).", "r²SCAN+rVV10 single points on the whole and its two parts in our DFT code (138 atoms): 337 s on 60 vCPUs (Intel Xeon)."]}